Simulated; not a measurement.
{"formula": "La2Pd4SbP3", "space_group": "P-4m2", "property": "band gap", "method": {"name": "HSE06, without phonons or spin–orbit coupling", "program": "dft", "known_error": "In our tests HSE06 closed several narrow gaps, of up to 0.3 eV, and an optical one of 0.75 eV. A zero can also be false where the real crystal has a lower symmetry."}, "values": {"band_gap_eV": 0.0, "band_gap_with_spin_orbit_eV": null}, "structure": {"cell": {"a": 4.334, "c": 10.253}, "sites": [["La", "2g", 0, 0.5, 0.2336], ["Pd", "1a", 0, 0, 0], ["Pd", "1b", 0.5, 0.5, 0], ["Pd", "2g", 0, 0.5, 0.6425], ["Sb", "1c", 0.5, 0.5, 0.5], ["P", "1d", 0, 0, 0.5], ["P", "2g", 0, 0.5, 0.8744]], "relaxed_in": "r²SCAN", "starting_structure": "a calculated one from the Alexandria database"}, "ground_state": {"method": "r²SCAN", "program": "dft", "energy_above_hull_meV_per_atom": 109, "band_gap_eV": 0.0, "band_gap_with_spin_orbit_eV": 0.0, "magnetic_order": "none"}, "notes_on_the_results": {"notes": ["HSE06 with spin–orbit coupling wasn't run, since so plain a metal would have no gap with it either."]}, "run_times": {"this_property": ["HSE06 single point with band energies (10 atoms, 72 k-points, bands at 3 k-points): 17 s on 16 vCPUs (AMD EPYC)."]}}